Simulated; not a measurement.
{"formula": "La2RuPt3Al4", "space_group": "P-4m2", "property": "electric field gradients and quadrupole couplings", "method": {"name": "r²SCAN", "program": "dft", "known_error": "These runs use's own PAW data, which differ from the ground state's."}, "notes": ["The gradients are for atoms at rest. Vzz is the tensor's principal value of largest size. A coupling is the size of eQVzz/h, for the isotope's tabulated quadrupole moment Q (Stone, IAEA, INDC(NDS)-0833, 2021). A site's number counts its element's sites in the structure's order.", "Spin–orbit coupling is left out, which can move the gradients at and beside Pt. In our tests it moved some heavy elements' by next to nothing, and Bi's in Bi₂Se₃ by over half.", "At La, Ru, Al1, Al2 and Al3, a coarser mesh of k-points may change the gradient by up to a quarter, or by 0.04 × 10²¹ V/m² where it is small."], "caution": "Some of these results are doubtful; see the notes after them.", "structure": {"cell": {"a": 4.354, "c": 10.167}, "sites": [["La", "2g", 0, 0.5, 0.2397], ["Ru", "1a", 0, 0, 0], ["Pt", "1b", 0.5, 0.5, 0], ["Pt", "2g", 0, 0.5, 0.6311], ["Al", "1c", 0.5, 0.5, 0.5], ["Al", "1d", 0, 0, 0.5], ["Al", "2g", 0, 0.5, 0.8806]], "relaxed_in": "r²SCAN", "starting_structure": "a calculated one from the Alexandria database"}, "values": {"sites": {"La": {"Vzz_1e21_V_per_m2": 2.16, "asymmetry": 0.44, "isotope": "139La", "quadrupole_coupling_size_MHz": 10.8, "highest_NQR_line_MHz": 2.26}, "Ru": {"Vzz_1e21_V_per_m2": 8.47, "asymmetry": 0.0, "isotope": "101Ru", "quadrupole_coupling_size_MHz": 94.2, "highest_NQR_line_MHz": 28.3}, "Pt1": {"Vzz_1e21_V_per_m2": 31.1, "asymmetry": 0.0, "Vzz_axis": "along c"}, "Pt2": {"Vzz_1e21_V_per_m2": -4.57, "asymmetry": 0.42, "Vzz_axis": "along c (towards a neighbouring Al)"}, "Al1": {"Vzz_1e21_V_per_m2": 0.04, "asymmetry": 0.0, "isotope": "27Al", "quadrupole_coupling_size_MHz": 0.158, "highest_NQR_line_MHz": 0.047}, "Al2": {"Vzz_1e21_V_per_m2": 0.01}, "Al3": {"Vzz_1e21_V_per_m2": -0.76, "asymmetry": 0.67, "isotope": "27Al", "quadrupole_coupling_size_MHz": 2.71, "highest_NQR_line_MHz": 0.757}}}, "ground_state": {"method": "r²SCAN", "program": "dft", "energy_above_hull_meV_per_atom": 28, "magnetic_order": "none"}, "notes_on_the_results": {"notes": ["At Pt2, a coarser mesh of k-points changes the gradient by 10%.", "By Löwdin's projections in the DFT code, Pt1's d orbitals hold 8.98 electrons, and dxy + dx²−y² − (dxz + dyz)/2 − dz² is −0.10, with z along the axis of Vzz; Pt2's d orbitals hold 9.05 electrons, and dxy + dx²−y² − (dxz + dyz)/2 − dz² is 0.00, with z along the axis of Vzz. These counts move charge from anions to cations, so they compare only between sites with like neighbours, and to about 0.03 electron. A positive imbalance makes Vzz more positive, but uneven p orbitals, which aren't counted, often outweigh it.", "The gradient at Pt1 and Pt2 is what is left of large parts that cancel.", "We haven't compared a gradient at Pt1 and Pt2 with measurement, so the known error doesn't cover it.", "At Al2 the asymmetry comes out as 0.00, and 27Al's coupling and highest NQR line as 0.031 and 0.009 MHz. Only Vzz is given as a value, and it shows only that the gradient is near zero, since in a metal so small a one may be mostly the k-mesh's noise."]}, "run_times": {"this_property": ["r²SCAN single point with electric field gradients (10 atoms, 2,028 k-points): 90 s on 4 vCPUs (Intel Xeon).", "r²SCAN single point with electric field gradients on a coarser k-mesh as a check (10 atoms, 968 k-points): 73 s on 4 vCPUs (Intel Xeon).", "r²SCAN single point (10 atoms, 486 k-points): 36 s on 4 vCPUs (AMD EPYC).", "Together these used 13 vCPU-minutes."]}}